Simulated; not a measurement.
{"material": "amorphous SiO₂/largely crystalline HfO₂ with an oxide layer of 75% P and 25% Nd", "family": "dipole layers between amorphous silica and largely crystalline hafnia", "design": {"dopant": "P", "codopant": "Nd", "share": 25}, "added_cations_1e14_per_cm2": {"Nd": 1.81, "P": 5.44}, "method": "Learned potentials made this structure. NEP89 quenched the two films, and PET-MAD relaxed them, and then, with every mass set to 25 u, melted the middle of the stack at 5000 K, held it at 3200 K for 4.5 ps, cooled it to 1400 K in 9 ps and then to 100 K, and relaxed it. r²SCAN in our DFT code at 500 eV (PAW, Γ point, dipole correction) then relaxed it for up to 12 steps, towards 0.12 eV/Å. Atoms tagged 0 stayed where the potentials put them, and those tagged 2 moved as one body. The undoped stacks' and crystalline oxides' values were calculated beforehand in our DFT code, with the same PAW files. A threshold shift is the vacuum step of a blank, which is the same stack with a layer of HfO₂, less this stack's. The learned potential is poor for open 4f shells, so it melted La in place of Nd, and only the DFT relaxation tells the two apart. There Nd is trivalent, with its 4f electrons held in the core, so their levels are left out of the gap. In trials with P alone, no chain of bonds joined the silica to the hafnia in 3 of 16 cells. The shift of such a cell is that of two separate faces with the oxide between them, and not of a bonded gate stack.", "check_against_measurements": "This method missed its check: for six elements, differences between mean shifts were 0.32 V off, where 0.25 was allowed and predicting no change gives 0.44. That supports a large change's direction, and not its size. The other quantities are unchecked. No measured shift was compared for Nd. No measured shift was compared for P.", "limits": "There is no silicon channel, gate metal or fixed charge, and the layer was put at the interface by hand. The potentials have no explicit long-range electrostatics. PET-MAD's energies favour large dipoles more than r²SCAN's do, so it probably exaggerates differences between layers. The slab's free faces can set its gap. The melt's height is fixed by an assumed volume for each oxide, which the added thickness mostly repeats.", "note": "This is one small glass. Its step scatters from glass to glass by 0.6 to 1.2 V, depending on the layer, so only the mean of many is a prediction. A state's shares are as our DFT code divides it among the atoms, and another division would give other shares.", "caution": "Some of these results are doubtful; see the notes after them.", "zero_of_the_shifts": "The blank only adds HfO₂ to HfO₂, which should shift nothing, yet its vacuum step lies 0.26 ± 0.05 V from that of the stack with no layer, for an unknown cause. So the zero of these shifts is unsure by about that much, and those from the blank were mostly more negative than the measured ones.", "threshold_shift_of_all_cells_V": {"mean": -0.706, "standard_error": 0.099, "cells": 126, "mean_from_the_stack_with_no_layer": -0.432}, "r2SCAN": {"vacuum_step_hafnia_less_silica_eV": -2.401, "slab_gap_eV": 4.005, "highest_filled_state_shares": {"Si": 0.03, "O": 0.96, "Hf": 0.0, "Nd": 0.01, "P": 0.01}, "lowest_empty_state_shares": {"Si": 0.0, "O": 0.4, "Hf": 0.6, "Nd": 0.0, "P": 0.0}, "threshold_shift_V": 1.153, "largest_force_left_eV_per_angstrom": 0.369, "dopants": {"Nd": {"effective_coordination_number": 6.55, "oxygen_bond_angstrom": 2.466, "share_of_its_oxygens_on_Si": 0.06, "share_of_its_oxygens_on_Hf": 0.56}, "P": {"effective_coordination_number": 3.85, "oxygen_bond_angstrom": 1.538, "share_of_its_oxygens_on_Si": 0.05, "share_of_its_oxygens_on_Hf": 0.45}}, "Si_O_Si_bridges": 47, "oxygens_on_one_Si": 2, "O_O_bonds": 0}, "structure_from_the_learned_potentials": {"cell_angstrom": [10.5, 10.5, 30.0], "elements": "Si O O O O O O Si O Si O O Si O Si Si O O O O O O O Si O Si Si Si O Si O O Si O Si O O O Si Si O O O O O O Si Si O O O O O O Si Si O O O O O Si Si O O O O Si O Si O Si Hf O O Hf O O Hf Hf Hf O O Hf O O Hf O O O O O O Hf Hf O O Hf O O O O O O O O Hf O O Hf O O Hf Hf O O Hf O O O O O O Hf O Hf O O O Hf O O O Hf Hf Hf Hf O O O O O Hf Hf O O O Nd O O Nd O O O O O P O P O O O O P P O P O P O", "tags": "11101010101011101001100101010110001111101001011000011100110100110100000121111222111222112121221211121112111222122122121122212111121221212121222211111111111111111111111111", "positions_angstrom": [[7.321, 4.096, 11.916], [2.543, 10.327, 11.257], [0.251, 5.308, 14.041], [4.388, 4.452, 6.058], [2.395, 7.635, 11.449], [7.135, 4.186, 5.991], [2.299, 2.459, 11.775], [8.097, 5.47, 6.367], [6.93, 2.542, 12.113], [2.338, 1.19, 5.803], [6.414, 1.308, 9.81], [5.652, 2.505, 7.436], [5.609, 7.376, 9.598], [7.03, 6.61, 9.798], [10.006, 5.143, 12.637], [0.326, 8.301, 8.428], [8.2, 8.413, 11.706], [5.387, 7.601, 8.036], [7.51, 8.94, 6.969], [6.701, 10.415, 12.156], [3.834, 6.044, 12.742], [2.685, 3.723, 7.77], [7.8, 0.941, 7.56], [1.483, 3.605, 10.952], [9.202, 10.196, 5.414], [6.196, 1.276, 11.436], [0.176, 9.542, 5.745], [3.208, 6.267, 11.267], [9.549, 5.746, 5.666], [3.194, 1.297, 11.084], [9.955, 6.488, 11.703], [5.148, 8.707, 5.774], [6.307, 1.23, 8.207], [0.181, 9.492, 7.359], [1.728, 8.985, 10.907], [6.134, 5.104, 12.355], [9.616, 8.023, 9.481], [4.382, 6.512, 10.179], [7.346, 5.193, 9.097], [5.132, 10.328, 6.03], [8.514, 4.561, 12.881], [1.743, 5.409, 5.83], [5.978, 4.854, 8.272], [2.358, 4.974, 10.79], [0.517, 6.892, 7.637], [3.381, 1.684, 9.504], [5.38, 6.287, 13.147], [0.481, 6.482, 6.063], [0.49, 7.967, 5.278], [2.345, 2.781, 5.345], [3.814, 0.568, 5.485], [5.823, 8.764, 10.399], [1.615, 8.774, 9.296], [0.148, 3.969, 11.722], [2.765, 4.144, 6.2], [6.256, 7.944, 6.705], [7.689, 4.202, 10.318], [5.934, 7.776, 12.794], [8.501, 5.274, 7.942], [4.626, 1.349, 11.775], [6.557, 0.323, 5.368], [7.849, 10.387, 6.298], [6.662, 8.84, 11.8], [0.241, 9.053, 11.55], [1.267, 0.123, 5.173], [1.106, 2.88, 9.527], [5.297, 0.058, 7.656], [2.272, 2.344, 8.516], [1.971, 1.234, 7.386], [5.749, 4.013, 6.882], [7.004, 6.656, 6.087], [9.608, 7.96, 11.124], [10.032, 2.236, 24.392], [1.689, 0.388, 17.664], [9.611, 5.817, 19.051], [0.489, 5.742, 20.654], [7.204, 0.421, 21.126], [3.635, 3.985, 24.818], [2.192, 7.484, 23.297], [4.783, 5.733, 24.384], [3.059, 4.17, 19.196], [7.013, 9.328, 19.078], [4.639, 7.516, 21.029], [10.031, 5.735, 24.4], [6.032, 5.734, 22.8], [6.074, 0.483, 24.766], [0.726, 2.246, 20.702], [4.311, 5.813, 19.223], [8.883, 7.486, 24.827], [4.154, 8.3, 15.316], [8.886, 0.492, 24.826], [1.91, 0.434, 21.174], [8.884, 3.984, 24.822], [4.781, 9.231, 24.39], [0.44, 9.227, 20.767], [0.782, 9.229, 22.815], [7.357, 2.26, 19.207], [8.363, 4.152, 19.327], [9.894, 3.879, 20.652], [0.826, 3.987, 24.765], [9.859, 7.437, 20.947], [4.682, 3.722, 20.434], [1.918, 4.102, 21.086], [3.31, 9.232, 23.003], [1.898, 7.394, 21.218], [1.462, 10.422, 15.226], [3.169, 7.465, 19.631], [8.562, 2.236, 23.003], [0.826, 0.485, 24.765], [7.448, 7.486, 23.293], [9.911, 0.645, 20.815], [3.634, 7.483, 24.817], [10.033, 9.235, 24.402], [5.762, 5.728, 20.646], [8.561, 9.238, 23.016], [3.306, 5.734, 23.001], [8.452, 0.412, 19.358], [0.789, 2.234, 22.809], [7.168, 4.034, 21.132], [4.334, 9.112, 19.047], [0.78, 5.738, 22.813], [3.313, 2.232, 23.008], [6.075, 3.99, 24.765], [5.972, 2.218, 20.734], [3.635, 0.482, 24.821], [5.77, 9.243, 20.658], [4.692, 0.619, 20.6], [2.343, 2.236, 19.44], [1.837, 5.888, 19.103], [7.449, 0.486, 23.298], [1.862, 9.086, 19.384], [8.56, 5.737, 23.012], [6.074, 7.48, 24.761], [8.458, 7.498, 19.35], [7.446, 3.987, 23.293], [3.019, 0.28, 19.392], [4.781, 2.234, 24.397], [9.565, 9.22, 19.306], [6.035, 2.24, 22.815], [1.125, 3.828, 17.573], [0.825, 7.486, 24.775], [6.035, 9.23, 22.808], [2.197, 3.983, 23.292], [2.198, 0.482, 23.294], [4.251, 1.004, 17.825], [10.188, 2.02, 18.732], [7.11, 5.719, 19.145], [5.464, 9.562, 16.794], [7.342, 9.257, 15.536], [5.275, 1.854, 15.773], [1.057, 5.981, 15.964], [5.416, 7.182, 17.074], [8.684, 7.964, 17.232], [9.119, 3.668, 17.284], [3.32, 6.041, 16.136], [1.074, 8.041, 14.306], [10.416, 2.918, 17.488], [7.152, 7.512, 21.036], [0.777, 8.94, 15.437], [2.762, 1.907, 15.944], [8.544, 0.056, 17.282], [5.434, 6.14, 14.777], [1.095, 8.318, 16.767], [4.22, 2.134, 16.759], [8.551, 9.264, 16.433], [4.037, 3.46, 17.467], [4.552, 6.908, 15.85], [0.254, 1.897, 16.256], [1.567, 1.01, 16.335], [9.765, 9.413, 15.413]]}, "structure_after_r2SCAN": {"cell_angstrom": [10.5, 10.5, 30.0], "elements": "Si O O O O O O Si O Si O O Si O Si Si O O O O O O O Si O Si Si Si O Si O O Si O Si O O O Si Si O O O O O O Si Si O O O O O O Si Si O O O O O Si Si O O O O Si O Si O Si Hf O O Hf O O Hf Hf Hf O O Hf O O Hf O O O O O O Hf Hf O O Hf O O O O O O O O Hf O O Hf O O Hf Hf O O Hf O O O O O O Hf O Hf O O O Hf O O O Hf Hf Hf Hf O O O O O Hf Hf O O O Nd O O Nd O O O O O P O P O O O O P P O P O P O", "tags": "11101010101011101001100101010110001111101001011000011100110100110100000121111222111222112121221211121112111222122122121122212111121221212121222211111111111111111111111111", "positions_angstrom": [[7.386, 4.07, 11.93], [2.706, 10.213, 11.243], [0.236, 5.468, 14.139], [4.388, 4.452, 6.058], [2.362, 7.488, 11.25], [7.135, 4.186, 5.991], [2.206, 2.318, 11.781], [8.097, 5.47, 6.367], [7.021, 2.507, 12.107], [2.338, 1.19, 5.803], [6.411, 1.298, 9.815], [5.652, 2.505, 7.436], [5.654, 7.381, 9.584], [7.077, 6.626, 9.782], [10.048, 5.218, 12.715], [0.326, 8.301, 8.428], [8.25, 8.568, 11.648], [5.387, 7.601, 8.036], [7.51, 8.94, 6.969], [6.599, 10.415, 12.187], [3.856, 6.025, 12.672], [2.685, 3.723, 7.77], [7.8, 0.941, 7.56], [1.51, 3.553, 10.965], [9.202, 10.196, 5.414], [6.194, 1.296, 11.438], [0.176, 9.542, 5.745], [3.258, 6.176, 11.176], [9.549, 5.746, 5.666], [3.208, 1.248, 11.077], [9.911, 6.552, 11.78], [5.148, 8.707, 5.774], [6.307, 1.23, 8.207], [0.181, 9.492, 7.359], [1.799, 8.933, 10.851], [6.165, 5.02, 12.412], [9.649, 8.018, 9.502], [4.477, 6.462, 10.166], [7.353, 5.192, 9.096], [5.132, 10.328, 6.03], [8.584, 4.537, 12.889], [1.743, 5.409, 5.83], [5.978, 4.854, 8.272], [2.519, 4.813, 10.733], [0.517, 6.892, 7.637], [3.369, 1.673, 9.508], [5.397, 6.264, 13.066], [0.481, 6.482, 6.063], [0.49, 7.967, 5.278], [2.345, 2.781, 5.345], [3.814, 0.568, 5.485], [5.848, 8.785, 10.36], [1.63, 8.822, 9.244], [0.289, 4.085, 11.819], [2.765, 4.144, 6.2], [6.256, 7.944, 6.705], [7.706, 4.218, 10.329], [6.017, 7.702, 12.675], [8.501, 5.274, 7.942], [4.63, 1.471, 11.774], [6.557, 0.323, 5.368], [7.849, 10.387, 6.298], [6.688, 8.863, 11.757], [0.334, 9.056, 11.544], [1.267, 0.123, 5.173], [1.093, 2.87, 9.531], [5.297, 0.058, 7.656], [2.272, 2.344, 8.516], [1.971, 1.234, 7.386], [5.749, 4.013, 6.882], [7.004, 6.656, 6.087], [9.647, 8.009, 11.139], [10.553, 2.286, 23.599], [2.338, 0.529, 16.88], [10.171, 5.91, 18.144], [1.02, 5.805, 19.885], [7.766, 0.475, 20.335], [4.155, 4.035, 24.025], [2.713, 7.533, 22.504], [5.304, 5.783, 23.591], [3.558, 4.204, 18.43], [7.558, 9.388, 18.309], [5.174, 7.585, 20.134], [10.551, 5.785, 23.607], [6.553, 5.784, 22.006], [6.595, 0.533, 23.973], [1.236, 2.287, 19.921], [4.82, 5.785, 18.514], [9.403, 7.536, 24.034], [4.692, 8.742, 15.03], [9.407, 0.542, 24.033], [2.432, 0.476, 20.399], [9.404, 4.034, 24.029], [5.302, 9.28, 23.597], [1.001, 9.247, 19.969], [1.303, 9.278, 22.022], [7.918, 2.302, 18.403], [8.882, 4.196, 18.497], [10.418, 3.935, 19.786], [1.346, 4.037, 23.972], [10.355, 7.467, 20.147], [5.207, 3.713, 19.647], [2.424, 4.161, 20.33], [3.831, 9.282, 22.21], [2.436, 7.438, 20.381], [1.982, 10.477, 14.46], [3.734, 7.524, 18.648], [9.082, 2.286, 22.21], [1.347, 0.535, 23.972], [7.968, 7.535, 22.5], [10.448, 0.68, 20.042], [4.155, 7.533, 24.024], [10.554, 9.284, 23.609], [6.288, 5.781, 19.865], [9.081, 9.287, 22.222], [3.827, 5.784, 22.208], [9.024, 0.458, 18.577], [1.31, 2.284, 22.016], [7.71, 4.079, 20.34], [4.875, 9.294, 18.277], [1.301, 5.788, 22.02], [3.834, 2.282, 22.215], [6.596, 4.04, 23.972], [6.521, 2.266, 19.942], [4.156, 0.531, 24.028], [6.279, 9.308, 19.871], [5.232, 0.688, 19.881], [2.864, 2.298, 18.721], [2.303, 5.908, 18.338], [7.969, 0.536, 22.505], [2.409, 9.161, 18.594], [9.08, 5.786, 22.219], [6.595, 7.53, 23.968], [8.96, 7.563, 18.572], [7.966, 4.036, 22.5], [3.56, 0.358, 18.632], [5.302, 2.283, 23.604], [10.103, 9.26, 18.521], [6.556, 2.29, 22.021], [1.652, 3.87, 16.901], [1.345, 7.536, 23.982], [6.556, 9.279, 22.015], [2.717, 4.033, 22.499], [2.718, 0.532, 22.501], [4.845, 1.226, 17.152], [10.748, 1.969, 17.917], [7.653, 5.768, 18.376], [6.247, 9.943, 16.212], [7.831, 9.103, 14.751], [5.934, 1.976, 15.12], [1.155, 6.283, 15.968], [6.032, 7.578, 16.729], [9.321, 7.926, 16.41], [9.675, 3.663, 16.529], [3.609, 6.942, 16.433], [1.747, 7.961, 13.879], [10.981, 2.926, 16.715], [7.68, 7.566, 20.265], [1.291, 9.016, 14.788], [3.408, 1.931, 15.107], [8.951, -0.007, 16.454], [5.356, 6.251, 14.71], [1.403, 8.654, 16.232], [4.789, 2.273, 16.001], [9.074, 9.207, 15.579], [4.5, 3.625, 16.62], [4.917, 7.384, 15.712], [0.873, 1.992, 15.452], [2.181, 1.085, 15.527], [10.26, 9.43, 14.547]]}, "notes_on_the_results": {"known_limit": "Where our DFT code holds a lanthanide's 4f shell in the core, it uses pslibrary's PAW files with an added f projector. That projector was set by agreement with VASP, so a repeat in VASP isn't wholly independent. "}, "run_times": ["melt and quench of 2 cells with the learned potential PET-MAD, 64 runs (170 atoms): 2,519 to 5,143 s each on 4 vCPUs (AMD EPYC, Intel Xeon).", "r²SCAN relaxation in our DFT code, 127 runs (170 atoms): 147 to 1,183 s each on 16 vCPUs (AMD EPYC, Intel Xeon).", "HSE06 single point in our DFT code, 4 runs (170 atoms): 701 to 963 s each on 16 vCPUs (Intel Xeon).", "r²SCAN relaxation in our DFT code (170 atoms): 905 s on 16 vCPUs (Intel Xeon)."]}